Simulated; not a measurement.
{"formula": "SrBi2Ta2O9", "space_group": "Cmc2_1", "property": "a dopant's or impurity's charge states, levels and formation energy", "of": {"defect": "interstitial Au"}, "series": ["Guests between the atoms in SrBi2Ta2O9 (Cmc2_1)", "Au between the atoms in different crystals"], "results": {"r²SCAN": {"method": {"name": "r²SCAN supercell at one k-point, searched from several starting structures in PBEsol, corrected for its size, and set against HSE06's band edges, with the energies of the states that are stable or nearly so from a larger supercell of 252 atoms", "program": "VASP 6.6.1 for the supercells and the alignment of the band edges, and our DFT code for the host's permittivities, gap in HSE06 and competing phases, with our own scripts for the search, the relaxations and the size correction", "known_error": "As it's run here, against 10 measured levels of interstitials (all in Si or Ge), this method was 0.08 eV off on average, or 7% of the gap (18% at worst), where guessing mid-gap is 27% off. Any that it didn't find in the gap (2) count as at its edge. That passed our mark. As it's run here, against 33 measured levels of 4d and 5d metals on a site (21 in Si or Ge), this method was 0.18 eV off on average, or 14% of the gap (35% at worst), and mostly too high, where guessing mid-gap is 26% off. Any that it didn't find in the gap (5) count as at its edge. That passed our mark. The tests of the method as it's run here weren't blind: the calculation, and our rules for which values count, were refined after results on those cases had been seen, though nothing was fitted to them. Formation energies were checked only for 8 interstitial 3d metals in Si, and were 0.43 eV (16%) from measured ones on average, and mostly too low.", "formation_energies": "They are VASP's, all lowered by 0.04 eV, which is our DFT code's difference from it on single points at a charge of +1, each with its own elements. That is because VASP's PAW files here are lighter. At a charge of +5 the shifted energy still lies about 0.22 eV above our DFT code's."}, "values": {"host_band_gap_in_HSE06_eV": 3.77, "stable_charges": [5, 3, 1, -1], "further_charges_may_be_stable": true, "transition_levels": [{"charges": "+5/+3", "above_valence_band_eV": 0.86, "below_conduction_band_eV": 2.91}, {"charges": "+3/+1", "above_valence_band_eV": 1.69, "below_conduction_band_eV": 2.08}, {"charges": "+1/-1", "above_valence_band_eV": 3.18, "below_conduction_band_eV": 0.59}], "formation_energy_with_fermi_level_at_valence_band_top_eV": {"+5": -4.39, "+4": -3.48, "+3": -2.67, "+2": -0.58, "+1": 0.71, "0": 4.36, "-1": 7.06}, "formation_energy_with_fermi_level_in_mid_gap_eV": 2.59, "growth_for_these_energies": {"favours_the_defect": "most", "chemical_potentials_from_elements_at_0_K_eV": {"Au": 0.0}, "in_equilibrium_with": ["elemental Au"]}, "capture_of_a_carrier": {"charge_before": 2, "captures": "hole", "zero_phonon_line_eV": 2.09, "relaxation_energy_eV": 1.3, "mean_phonon_energy_meV": null, "huang_rhys_factor": null, "classical_barrier_to_nonradiative_capture_eV": null, "emission_peak_if_radiative_eV": 0.78, "emission_width_at_300_K_eV": null}}, "bader_charges": {"method": "Bader's partition of r²SCAN's density in our DFT code, on VASP's structures and spins, in units of e. They are usually much smaller than formal charges.", "by_the_cell's_charge": {"+5": {"guest": 1.07, "nearest_neighbours": [{"element": "O", "count": 4, "mean_charge": -1.09, "in_the_perfect_crystal": -1.26}]}, "+3": {"guest": 1.14, "nearest_neighbours": [{"element": "O", "count": 5, "mean_charge": -1.09, "in_the_perfect_crystal": -1.23}]}, "+1": {"guest": 0.33, "nearest_neighbours": [{"element": "O", "count": 2, "mean_charge": -1.13, "in_the_perfect_crystal": -1.24}]}, "−1": {"guest": -0.47, "nearest_neighbours": [{"element": "Bi", "count": 3, "mean_charge": 1.93, "in_the_perfect_crystal": 1.98}, {"element": "Ta", "count": 1, "mean_charge": 2.9, "in_the_perfect_crystal": 3.02}, {"element": "O", "count": 5, "mean_charge": -1.24, "in_the_perfect_crystal": -1.25}]}}}, "second_code": {"method": "Our DFT code repeated the stable states in r²SCAN as single points on VASP's structures and spins, with its own PAW files and its own energies of the elements. It then searched each for a lower electronic state, with the spin free and the atoms held. The structures, the band edges, any change in a larger supercell and any hydrogen-like estimate are taken from the first calculation, so those aren't checked.", "levels_above_valence_band": {"(+5/+3)": {"VASP_eV": 0.86, "dft_eV": 0.94, "difference_as_percent_of_the_gap": 2.1}, "(+3/+1)": {"VASP_eV": 1.69, "dft_eV": 1.72, "difference_as_percent_of_the_gap": 0.8}, "(+1/−1)": {"VASP_eV": 3.18, "dft_eV": 3.2, "difference_as_percent_of_the_gap": 0.7}}, "formation_energy_from_the_elements_in_mid_gap": {"VASP_eV": 2.63, "dft_eV": 2.59, "difference_as_percent": -1.5}, "search_by_charge": {"+5": "It found no state more than 0.05 eV lower.", "+3": "It found no state more than 0.05 eV lower.", "+1": "It found no state more than 0.05 eV lower.", "−1": "It found no state more than 0.05 eV lower."}}, "g0w0": {"method": "Our DFT code ran G₀W₀ from r²SCAN, without spin–orbit coupling, on the host's own cell, with a k-mesh of 5×5×2, and on the defect's closed shells, with the supercell's 112 sites and one k-point. A closed shell's quasiparticle gives the level with the atoms held, and our own code corrects that for the cell's size, taking its charge as a point. VASP's energy of the relaxation that follows is added where an electron leaves, and subtracted where one arrives. A level that takes several electrons at once is the mean of its steps. These levels weren't converged in the cell's size or checked against measurements, and a d or f level can depend strongly on the functional from which G₀W₀ starts.", "host's_gap_eV": 4.11, "levels": {"(+5/+3)": {"r²SCAN's_level_as_percent_of_HSE06's_gap": 23, "no_value_in_G₀W₀": "Some of the charge went to a band."}, "(+3/+1)": {"r²SCAN's_level_as_percent_of_HSE06's_gap": 45, "G₀W₀'s_level_above_its_valence_band_eV": 1.59, "as_percent_of_its_gap": 39, "steps": [{"from_charge": 3, "to_charge": 2, "G₀W₀'s_level_with_the_atoms_held_eV": 3.67, "r²SCAN's_relaxation_energy_eV": 1.48, "change_in_a_larger_supercell_eV": -0.12}, {"from_charge": 1, "to_charge": 2, "G₀W₀'s_level_with_the_atoms_held_eV": 0.33, "r²SCAN's_relaxation_energy_eV": 0.74, "change_in_a_larger_supercell_eV": 0.02}]}}}}, "HSE06": {"method": {"name": "HSE06 supercell at one k-point, with the atoms relaxed from where r²SCAN left them after a search in PBEsol, and corrected for its size, with r²SCAN's changes of energy in a larger supercell of 252 atoms", "program": "Our DFT code, after the semilocal runs in VASP 6.6.1, with our own scripts for the search, the relaxations and the size correction", "known_error": "As it's run here, against 9 measured levels of interstitials (all in Si or Ge), this method was 0.13 eV off on average, or 12% of the gap (28% at worst), where guessing mid-gap is 26% off. Any that it didn't find in the gap (2) count as at its edge. That missed our pass mark, since it lacked over a fifth of the levels. It gave no value for 1 more. As it's run here, against 33 measured levels of 4d and 5d metals on a site (21 in Si or Ge), this method was 0.12 eV off on average, or 10% of the gap (32% at worst), and mostly too high, where guessing mid-gap is 26% off. Any that it didn't find in the gap (6) count as at its edge. That passed our mark. The tests of the method as it's run here weren't blind: the calculation, and our rules for which values count, were refined after results on those cases had been seen, though nothing was fitted to them."}, "values": {"host_band_gap_eV": 3.76, "stable_charges": null, "transition_levels": [{"charges": "+5/+3", "above_valence_band_eV": 0.85, "below_conduction_band_eV": 2.91}, {"charges": "+3/+1", "above_valence_band_eV": 1.63, "below_conduction_band_eV": 2.12}, {"charges": "+1/-1", "above_valence_band_eV": null, "below_conduction_band_eV": null}]}}, "DD-RSH-CAM": {"method": {"name": "DD-RSH-CAM supercell at one k-point, with the atoms relaxed from where r²SCAN left them after a search in PBEsol, and corrected for its size, with r²SCAN's changes of energy in a larger supercell of 252 atoms", "program": "Our DFT code, after the semilocal runs in VASP 6.6.1, with our own scripts for the search, the relaxations and the size correction", "known_error": "As it's run here, against 9 measured levels of interstitials (all in Si or Ge), this method was 0.23 eV off on average, or 20% of the gap (54% at worst), and mostly too high, where guessing mid-gap is 26% off. Any that it didn't find in the gap (2) count as at its edge. That missed our pass mark, since it lacked over a fifth of the levels. It gave no value for 1 more. As it's run here, against 31 measured levels of 4d and 5d metals on a site (21 in Si or Ge), this method was 0.17 eV off on average, or 13% of the gap (32% at worst), and mostly too high, where guessing mid-gap is 25% off. Any that it didn't find in the gap (6) count as at its edge. That passed our mark. It gave no value for 2 more. The tests of the method as it's run here weren't blind: the calculation, and our rules for which values count, were refined after results on those cases had been seen, though nothing was fitted to them."}, "values": {"host_band_gap_eV": 4.43, "stable_charges": [5, 3, 1, -1], "further_charges_may_be_stable": true, "transition_levels": [{"charges": "+5/+3", "above_valence_band_eV": 1.25, "below_conduction_band_eV": 3.18}, {"charges": "+3/+1", "above_valence_band_eV": 1.96, "below_conduction_band_eV": 2.47}, {"charges": "+1/-1", "above_valence_band_eV": 3.82, "below_conduction_band_eV": 0.61}]}}}, "formation_energy_from_the_elements_in_mid_gap": {"about": "The guest comes from its element at 0 K, and any atom that it replaces returns to its own, so no compound limits their chemical potentials. The Fermi level is in the middle of HSE06's gap, and each method has its own lowest charge there. The elements have r²SCAN's structures and magnetic orders in each method, but for weak moments and moves worth under 0.05 eV, and any change that r²SCAN found in a larger supercell is added in each. Unless it's noted otherwise, the r²SCAN and rev-vdW-DF2 values are VASP's, shifted by our DFT code's difference from it on single points in r²SCAN. The HSE06 value comes from the same code and supercells as its levels, with no dispersion forces. The rev-vdW-DF2 value comes from single points in VASP on r²SCAN's structures and spins, at each charge within 0.5 eV of the lowest in r²SCAN. HSE06's and rev-vdW-DF2's formation energies haven't been checked against measurements.", "r²SCAN": {"program": "VASP, shifted towards our DFT code", "charge": 1, "energy_eV": 2.59}, "HSE06": {"no_value": "It isn't settled in this method."}, "rev-vdW-DF2": {"program": "VASP, shifted towards our DFT code", "charge": 1, "energy_eV": 2.6}, "agreement": {"on_the_sign": "they agree", "spread_eV": 0.01, "spread_as_percent_of_the_mean_size": 0}}, "explaining_quantities": {"about": "These are for the first supercell, and the charges that came out stable, except those whose energy is only an estimate. Each functional relaxes from the last one's structure, and stops once it's predicted to gain under 8 meV more (16 in r²SCAN, after its first step), so distances may be a few hundredths of an Å off its own minimum, or still the last one's. One k-point can split bonds that should be equal, by as much as 6% for a soft centre in a narrow gap, and so a splitting of that size doesn't show a real distortion. A guest's move off its site may be false too. Orbitals are Kohn–Sham ones at the supercell's one k-point, which misses the band edges, and count from that functional's own valence-band top with no correction for the cell's charge, so they aren't transition levels. The nearest atoms needn't all be bonded.", "host_band_edges_on_r²SCAN's_structure_with_the_mean_potentials_aligned": {"r²SCAN": {"valence_band_top_eV": 0.0, "conduction_band_bottom_eV": 2.92}, "HSE06": {"valence_band_top_eV": -0.57, "conduction_band_bottom_eV": 3.2}}, "host_static_permittivity_in_r²SCAN_principal_values": [65.8, 75.7, 85.4], "r²SCAN": {"moments_and_shares": "within VASP's atomic spheres", "by_charge": {"+5": {"nearest_atoms_Å": {"O": [1.99, 2.01, 2.02, 2.03]}, "largest_move_of_a_host_atom_Å": 0.58, "the_cell's_moment_μB": 0, "highest_filled_orbital": {"eV": -0.07, "percent_on_the_guest": 0}, "lowest_empty_orbital": {"eV": 0.81, "percent_on_the_guest": 10}}, "+3": {"nearest_atoms_Å": {"O": [1.99, 1.99, 2.0, 2.02, 2.41]}, "largest_move_of_a_host_atom_Å": 1.41, "the_cell's_moment_μB": 0, "highest_filled_orbital": {"eV": 0.07, "percent_on_the_guest": 8}, "lowest_empty_orbital": {"eV": 2.6, "percent_on_the_guest": 43}}, "+1": {"nearest_atoms_Å": {"O": [2.0, 2.7, 2.76]}, "largest_move_of_a_host_atom_Å": 0.55, "the_cell's_moment_μB": 0, "highest_filled_orbital": {"eV": 0.38, "percent_on_the_guest": 30}, "lowest_empty_orbital": {"eV": 3.23, "percent_on_the_guest": 0}}, "-1": {"nearest_atoms_Å": {"O": [2.57, 2.73, 2.77, 2.87, 2.91], "Ta": [2.63], "Bi": [2.89, 2.89, 3.03, 3.16]}, "largest_move_of_a_host_atom_Å": 1.67, "the_cell's_moment_μB": 0, "highest_filled_orbital": {"eV": 1.19, "percent_on_the_guest": 33}, "lowest_empty_orbital": {"eV": 3.24, "percent_on_the_guest": 0}}}}, "HSE06": {"moments_and_shares": "Hirshfeld's and Voronoi's, in our DFT code", "by_charge": {"+5": {"is_settled": false, "nearest_atoms_Å": {"O": [1.97, 1.99, 2.0, 2.0]}, "largest_move_of_a_host_atom_Å": 0.66, "the_cell's_moment_μB": 0, "highest_filled_orbital": {"eV": -0.11, "percent_on_the_guest": 1}, "lowest_empty_orbital": {"eV": 1.96, "percent_on_the_guest": 8}}, "+3": {"is_settled": false, "nearest_atoms_Å": {"O": [1.96, 1.97, 1.97, 1.99, 2.44]}, "largest_move_of_a_host_atom_Å": 1.43, "the_cell's_moment_μB": 0, "highest_filled_orbital": {"eV": 0.08, "percent_on_the_guest": 6}, "lowest_empty_orbital": {"eV": 3.9, "percent_on_the_guest": 35}}, "+1": {"is_settled": false, "nearest_atoms_Å": {"O": [1.99, 2.06, 2.73, 2.78]}, "largest_move_of_a_host_atom_Å": 0.46, "the_cell's_moment_μB": 0, "highest_filled_orbital": {"eV": 0.52, "percent_on_the_guest": 29}, "lowest_empty_orbital": {"eV": 4.12, "percent_on_the_guest": 0}}, "-1": {"is_settled": false, "nearest_atoms_Å": {"O": [2.6, 2.72, 2.81, 2.91, 2.91, 3.24, 3.25], "Ta": [2.63], "Bi": [2.9, 2.94, 3.0, 3.09]}, "largest_move_of_a_host_atom_Å": 1.67, "the_cell's_moment_μB": 0, "highest_filled_orbital": {"eV": 1.39, "percent_on_the_guest": 34}, "lowest_empty_orbital": {"eV": 4.12, "percent_on_the_guest": 0}}}}, "DD-RSH-CAM": {"moments_and_shares": "Hirshfeld's and Voronoi's, in our DFT code", "by_charge": {"+5": {"nearest_atoms_Å": {"O": [1.96, 1.97, 1.99, 2.0]}, "largest_move_of_a_host_atom_Å": 0.71, "the_cell's_moment_μB": 0, "highest_filled_orbital": {"eV": -0.1, "percent_on_the_guest": 1}, "lowest_empty_orbital": {"eV": 2.84, "percent_on_the_guest": 8}}, "+3": {"nearest_atoms_Å": {"O": [1.95, 1.96, 1.97, 1.99]}, "largest_move_of_a_host_atom_Å": 1.46, "the_cell's_moment_μB": 0, "highest_filled_orbital": {"eV": 0.05, "percent_on_the_guest": 3}, "lowest_empty_orbital": {"eV": 4.74, "percent_on_the_guest": 34}}, "+1": {"nearest_atoms_Å": {"O": [1.98, 2.06, 2.75, 2.79]}, "largest_move_of_a_host_atom_Å": 0.47, "the_cell's_moment_μB": 0, "highest_filled_orbital": {"eV": 0.59, "percent_on_the_guest": 28}, "lowest_empty_orbital": {"eV": 4.8, "percent_on_the_guest": 0}}, "-1": {"nearest_atoms_Å": {"O": [2.64, 2.73, 2.83, 2.89, 2.94, 3.23, 3.27], "Ta": [2.65], "Bi": [2.91, 2.98, 3.0, 3.04]}, "largest_move_of_a_host_atom_Å": 1.67, "the_cell's_moment_μB": 0, "highest_filled_orbital": {"eV": 1.56, "percent_on_the_guest": 36}, "lowest_empty_orbital": {"eV": 4.8, "percent_on_the_guest": 0}}}}}, "structure": {"host": {"relaxed_in": "r²SCAN", "relaxed_by": "our DFT code", "cell": {"a": 25.143, "b": 5.553, "c": 5.558}, "sites": [["Sr", "4a", 0, 0.2478, 0], ["Bi", "8b", 0.1999, 0.2819, 0.0875], ["Ta", "8b", 0.0833, 0.2521, 0.4973], ["O", "4a", 0, 0.2068, 0.4833], ["O", "8b", 0.0675, 0.4914, 0.7453], ["O", "8b", 0.0836, 0.0127, 0.2263], ["O", "8b", 0.1567, 0.317, 0.4776], ["O", "8b", 0.2503, 0.0204, 0.2961]], "starting_structure": "a measured one from the Crystallography Open Database"}, "defect_in_r²SCAN": {"supercell_vectors_Å": [[0.0, 0.0, -11.117], [0.0, 11.105, -5.558], [12.571, -2.776, 0.0]], "the_16_nearest_atoms_from_the_guest_by_charge_Å": {"+5": [["O", 1.98, 0.04, -0.07], ["O", -1.99, 0.31, -0.07], ["O", 0.19, 1.62, 1.19], ["O", 0.17, -1.44, -1.42], ["Bi", -0.99, -1.75, 1.9], ["Bi", -0.92, 2.16, -1.57], ["Ta", 2.2, 1.7, 1.26], ["Ta", 2.21, -1.26, -1.71], ["O", -2.13, -2.43, 0.17], ["O", -2.07, -0.06, 2.72], ["O", 2.2, 0.32, 2.67], ["O", 2.0, 0.29, -2.89], ["O", -2.14, 0.19, -2.81], ["O", 2.45, -2.66, -0.33], ["O", 0.18, -3.43, 1.22], ["Bi", -3.35, -0.97, -1.22]], "+3": [["O", 0.05, -1.44, 1.37], ["O", 0.2, 1.31, -1.48], ["O", 0.19, 1.4, 1.41], ["O", 0.07, -1.45, -1.4], ["O", 2.33, -0.53, -0.32], ["Bi", -2.71, 0.15, 0.01], ["Bi", 1.28, -2.89, 0.24], ["Bi", 1.32, -0.28, -2.88], ["Bi", 1.32, 3.04, 0.22], ["O", -2.48, 0.29, 2.21], ["Bi", 1.26, -0.27, 3.09], ["O", -2.43, 2.3, -0.37], ["Bi", -1.27, 2.53, -2.57], ["O", -2.39, 0.31, -3.07], ["O", -2.44, -3.23, -0.39], ["Bi", -1.27, 2.5, 2.95]], "+1": [["O", -1.03, -1.25, -1.19], ["O", 1.6, 1.04, 0.79], ["O", 1.67, 0.73, -2.0], ["O", 1.72, -1.94, 0.95], ["Bi", 0.27, -0.82, 2.71], ["Bi", 0.27, 2.82, -0.38], ["O", -2.71, 0.95, 0.5], ["Ta", -2.8, -0.51, -0.81], ["Bi", 2.95, -0.3, -0.32], ["O", 1.58, -2.01, -1.9], ["Bi", 0.45, -3.22, -0.34], ["Bi", 0.38, -0.68, -3.21], ["O", -0.77, 2.73, 1.86], ["O", -2.62, 0.83, -2.27], ["O", -3.06, -1.84, 0.61], ["O", -0.76, -2.93, 1.98]], "-1": [["O", -2.04, 1.22, 0.98], ["Ta", 2.43, -0.52, -0.84], ["O", 2.41, 1.09, 0.63], ["O", 1.1, -1.77, -1.82], ["O", -2.02, 0.91, -1.83], ["Bi", -0.73, 2.79, -0.2], ["Bi", -0.75, -0.57, 2.73], ["O", -2.11, -1.7, 1.08], ["Bi", -0.74, -2.93, -0.16], ["Bi", -0.69, -0.61, -3.02], ["O", -1.96, -1.85, -1.76], ["O", 2.66, -1.74, 0.68], ["Bi", -3.27, -0.11, -0.2], ["O", 2.27, 0.94, -2.18], ["O", 0.4, 2.83, 1.93], ["O", 0.38, -2.75, 2.11]]}}}, "notes": {"on all the methods": ["Charges from +5 to −1 were calculated, in a supercell of 112 atoms whose images lie 11.1 Å apart. There, at one mean-value k-point, away from Γ, VASP relaxed 199 defect structures with PBEsol, and then, with r²SCAN, the best at each charge that the defect held. A relaxation stops, often at its first step in the second functional, once it is predicted to gain under 4 meV more in the first or 8 meV in the second (16 after its first step), and that gain is counted. One that runs out of steps may have up to 50 meV left. The size correction (after Kumagai and Oba) uses a static permittivity of 66 to 85 by axis. Of the structures in PBEsol, 84 began from random places, at charges of +5, +4, +3, +2, +1, 0 and −1, and 13 of these came to no usable end. Where PBEsol left other forms near the best there, the lowest few were relaxed in r²SCAN too. Last, eleven in PBEsol began from the best structure of a nearby charge. That stage, with its finds carried to nearby charges, lowered the first supercell's own state by 0.07 eV at +5 and 0.23 eV at +3. Since the first supercell's size can decide between close structures, one more of them, at a charge of +5, was relaxed in r²SCAN in a larger one too. So was one that came of relaxing a winner's structure at a nearby charge in the first supercell, at a charge of +3. For the charge +5 such a structure lies 0.13 eV (3% of HSE06's gap) below the earlier choice there, and 0.04 eV below it in the first supercell. It takes that one's place in both cells. A structure that was replaced didn't go on to the hybrids, in which it could be the lower.", "No charge more positive than +5 was calculated, though it may reach one, so a level may be missing, and the formation energy too high.", "Only its likeliest places and some random ones were calculated, so a lower one may have been missed.", "A guest that takes a host atom's site, and leaves that atom between the others, can count as this defect too, but the search often misses such forms. The values aren't compared with those of the two as separate defects, which may cost less.", "Only the nearest neighbours are listed, so longer bonds may be left out.", "Every value leaves out spin–orbit coupling, which in r²SCAN narrows the host's gap by 0.02 eV (1%). It is strong in the 5d shell of Au, so any level or spin that involves that shell is less sure.", "The host was relaxed with its symmetry kept. On a coarser k-mesh that both codes took, VASP's gap with the supercell's PAW files differs from our DFT code's in HSE06 by −0.061 eV (−1.6%), and in DD-RSH-CAM by −0.062 eV (−1.4%). The conduction-band bottom is set by our DFT code's gap, so depths below it from VASP's cells would change by as much against VASP's own.", "DD-RSH-CAM's share of exact exchange comes from the electronic permittivity in r²SCAN, and wasn't made self-consistent. Fitted to the screening in the random-phase approximation on r²SCAN's bands, its inverse range is 1.40 Å⁻¹.", "The search can still miss a lower structure. In 91 settled defects of a random sample, twelve further random starting structures at each charge that they held lowered the least energy at some Fermi level by over 0.1 eV in 11, in r²SCAN's first supercell. The median of those falls was 0.4 eV (17% of the gap), and the largest 1.9 eV. Counting unstable charges too, 27 of 424 states fell by over 0.1 eV. This record's values include no such further random structures.", "At a charge of +5 and +3, the stage with random starts replaced the search's earlier state, for a gain of under 0.5 eV. That earlier state may not have gone on to any larger supercell or hybrid, where it could be the lower. ", "To scale any error here, 0.1 eV is 2.7% of this crystal's gap in HSE06. The tests and other runs of ours that the methods' notes cite mostly used earlier builds of the programs."], "on r²SCAN": ["Aligned by the mean electrostatic potential, HSE06's valence-band top lies 0.57 eV below r²SCAN's, and its conduction-band bottom 0.28 eV above r²SCAN's, whose gap is 2.92 eV with the supercell's settings. Unless it is said below, a deep level stays put while those edges move, so its depth changes by that edge's shift.", "With r²SCAN, VASP also relaxed the states that are stable or nearly so in a larger supercell, of 252 atoms whose images lie 15.1 Å apart, and corrected them likewise. That changed their energies by −0.09 eV at +5, −0.14 eV at +4, +0.04 eV at +3, −0.08 eV at +2, −0.06 eV at +1, −0.03 eV at 0 and −0.03 eV at −1. The results include those changes, while the structures and the relaxation that follows a capture are the first cell's. Any other charge takes the change of the nearest one that was repeated, or of that one's earlier structure where the larger cell chose another. Counting from the valence-band top, and with the structures that the larger cell chose, the first cell alone gave (+5/+3) at 0.80 eV; (+3/+1) at 1.73 eV; (+1/−1) at 3.16 eV.", "The level (+5/+3) takes more than one electron at once, but there the charge +4 lies 0.05 eV higher, so near that a negative U isn't shown. The level (+3/+1) takes more than one electron at once (negative U), and there the charge +2 lies 0.40 eV higher. The level (+1/−1) takes more than one electron at once (negative U), and there the charge 0 lies 0.48 eV higher.", "At a charge of +3, it has 5 O at 1.99 to 2.41 Å, and one Bi atom has moved 1.4 Å away from it. At a charge of +5, it has 4 O at 1.99 to 2.03 Å. At a charge of −1, it has 5 O at 2.57 to 2.91 Å, 1 Ta at 2.63 Å and 3 Bi at 2.89 to 3.03 Å, and one O atom has moved 1.7 Å away from it.", "At a charge of +2 the defect can capture a hole from the valence-band top, which frees 2.09 eV. The atoms then rearrange, by 44.4 amu^½ Å in mass-weighted distance, and give 1.30 eV to phonons, so the emission peaks at 0.78 eV. Of that relaxation, 0.37 eV is the correction for the cell's size, mostly for the ions' polarisation beyond it. The motion and its forces are only those within the cell. An atom moves by 1.5 Å or more, even to the nearest copy of the final structure. Any error in HSE06's gap passes into these energies. So this capture's relaxation probably includes a step from one well to another, which one pair of parabolas doesn't describe, and no phonon energy, Huang–Rhys factor, barrier or width is given. This capture is at the level (+3/+2), 2.09 eV above the valence-band top and 1.68 eV below the conduction-band bottom. That isn't among the levels above, since the state at a charge of +2 misses being stable by 0.40 eV where it comes nearest. In that state, with one unpaired electron and 41% of the atoms' spin on one Au, it has 4 O at 2.16 to 2.24 Å. This isn't the light of a transition within Au's own d or f shells, which wasn't calculated. The hole is taken from its band's edge, though by this method it first traps itself in this crystal, by 0.61 eV, which would lower the zero-phonon line by as much. In our tests of an earlier version of this method in GaN, emission peaks were 0.15 to 0.9 eV too low, or 4 to 26% of its gap.", "Where Au has a partly filled d or f shell, its levels are less sure, since r²SCAN misplaces such a shell. At a charge of +5 the correction for the cell's size is 1.2 eV. It takes the charge as a point, and hasn't been tested here at so high a charge, so what rests on that state is less sure than usual.", "With the Fermi level less than 0.89 eV above the valence-band top its energy is below zero, so it would form until it had pushed the Fermi level back.", "In such a compound of Bi and Ta, HSE06's gap may be too wide as well as too narrow, and the levels' depths err with it. The edges' error also passes into the formation energies of charged states, and of those with a shallow or localised carrier.", "The chemical potentials rest on energies at 0 K in r²SCAN, by our DFT code, of the elements, the host and any competing phases, each relaxed within its symmetry and searched for lower magnetic states in small cells. Those phases were picked from lists of known and predicted crystals by earlier calculations and learned potentials' estimates, so one may have been missed. Unmeasured cells that seem to be only the host with a little of the guest weren't counted."], "on HSE06": ["Our DFT code then relaxed the perfect cell and seven of the defect's structures in HSE06, on the same lattice. The perfect cell's atoms moved by up to 0.07 Å, which gained 0.29 eV, and the defect's structures were given the same moves beforehand. The valence-band top and the gap of 3.76 eV are HSE06's by our DFT code for the crystal's own cell, whose atoms were relaxed likewise, but on a k-mesh and with its symmetry kept. That narrowed the gap by 0.01 eV.", "At each structure's end our DFT code searched for a lower electronic state, with the net spin free. The atoms were held in that search, so it can miss a state that is lower only once they have moved. For the states that count it found none more than 0.03 eV lower.", "With r²SCAN, VASP also relaxed the states that are stable or nearly so in a larger supercell, of 252 atoms whose images lie 15.1 Å apart, and corrected them likewise. That changed their energies by −0.09 eV at +5, −0.14 eV at +4, +0.04 eV at +3, −0.08 eV at +2, −0.06 eV at +1, −0.03 eV at 0 and −0.03 eV at −1. HSE06 wasn't run in that cell, and its energies at those charges are given the same changes. Any other charge takes the change of the nearest one that was repeated, or of that one's earlier structure where the larger cell chose another.", "As the Fermi level rises through the gap, the defect's charge seems to go from +5 to +3, then +1, then −1. (+5/+3) lies 0.85 eV above the valence-band top and 2.91 eV below the conduction-band bottom. It takes more than one electron at once, but there the charge +4 lies 0.07 eV higher, so near that a negative U isn't shown. (+3/+1) lies 1.63 eV above the valence-band top and 2.12 eV below the conduction-band bottom. It takes more than one electron at once (negative U), and there the charge +2 lies 0.35 eV higher. (+1/−1) isn't settled: at a charge of 0, its electron might trap itself in so polar a crystal, and no distortion that would trap it was calculated. Whatever that state's energy, the charges +1 and −1 cross 3.31 eV above the valence-band top and 0.44 eV below the conduction-band bottom, so the donor level is at least that deep. The charge of −1 may not be stable at all, since the state at a charge of 0 may lie lower.", "Counting from the valence-band top, the study from r²SCAN's energies, in HSE06's gap of 3.77 eV on r²SCAN's structure, has (+5/+3) at 0.86 eV; (+3/+1) at 1.69 eV; (+1/−1) at 3.18 eV.", "At a charge of +3, it has 4 O at 1.96 to 1.99 Å, and one Bi atom has moved 1.4 Å away from it. At a charge of +5, it has 4 O at 1.97 to 2.00 Å. At a charge of +1, it has 2 O at 1.99 to 2.06 Å. At a charge of −1, it has 5 O at 2.60 to 2.91 Å, 1 Ta at 2.63 Å and 4 Bi at 2.90 to 3.09 Å, and one O atom has moved 1.7 Å away from it.", "The defect's own relaxation in HSE06 gained 0.27 eV at +5, 0.19 eV at +4, 0.15 eV at +3, 0.14 eV at +2, 0.13 eV at +1, 0.07 eV at 0 and 0.07 eV at −1.", "The following capture's numbers are only for information, and aren't settled, since one of its two states isn't counted as stable. At a charge of +2 the defect can capture a hole from the valence-band top, which frees 1.99 eV. Of that relaxation, 0.40 eV is the correction for the cell's size, mostly for the ions' polarisation beyond it. The motion and its forces are only those within the cell. An atom moves by 1.5 Å or more, even to the nearest copy of the final structure. Any error in HSE06's gap passes into these energies. So this capture's relaxation probably includes a step from one well to another, which one pair of parabolas doesn't describe, and no phonon energy, Huang–Rhys factor, barrier or width is given. This capture is at the level (+3/+2), 1.99 eV above the valence-band top and 1.77 eV below the conduction-band bottom. That isn't among the levels above, since the state at a charge of +2 misses being stable by 0.35 eV where it comes nearest. In that state, with one unpaired electron and 43% of the atoms' spin on one Au, it has 4 O at 2.14 to 2.22 Å.", "Where Au has a partly filled d or f shell, its levels are less sure, since its starting structures and spins come from semilocal functionals, and a hybrid too can misplace such a shell. At a charge of +5 the correction for the cell's size is 0.3 eV. It takes the charge as a point, and hasn't been tested here at so high a charge, so what rests on that state is less sure than usual.", "These further numbers aren't settled. By HSE06's own states, at +5, +4, +3, +2, +1, 0 and −1, (+1/0) lies 0.07 eV inside the conduction band.", "In such a compound of Bi and Ta, HSE06's gap may be too wide as well as too narrow, and the levels' depths err with it."], "on DD-RSH-CAM": ["Our DFT code then relaxed the perfect cell and seven of the defect's structures in DD-RSH-CAM, on the same lattice. The perfect cell's atoms moved by up to 0.13 Å, which gained 1.06 eV, and the defect's structures were given the same moves beforehand. The valence-band top and the gap of 4.43 eV are DD-RSH-CAM's by our DFT code for the crystal's own cell, whose atoms were relaxed likewise, but on a k-mesh and with its symmetry kept. That narrowed the gap by 0.03 eV. DD-RSH-CAM's share of exact exchange falls from 100% at short range to 19% at long range, which is the inverse of the crystal's electronic permittivity, and is half way between at 0.3 Å. Where a band edge is made of d levels whose shell isn't full, DD-RSH-CAM's gap can be far too wide: by 1 to 3 eV in the monoxides from MnO to NiO (Liu et al., 2020, J. Phys.: Condens. Matter 32, 015502). In our tests it is 0.7 eV too wide in TiO₂, whose shell is empty, and in LiCoO₂, whose cobalt has no moment, it is 6.5 eV where HSE06 gives 4.2.", "At each structure's end our DFT code searched for a lower electronic state, with the net spin free. The atoms were held in that search, so it can miss a state that is lower only once they have moved. For the states that count it found none more than 0.03 eV lower.", "With r²SCAN, VASP also relaxed the states that are stable or nearly so in a larger supercell, of 252 atoms whose images lie 15.1 Å apart, and corrected them likewise. That changed their energies by −0.09 eV at +5, −0.14 eV at +4, +0.04 eV at +3, −0.08 eV at +2, −0.06 eV at +1, −0.03 eV at 0 and −0.03 eV at −1. DD-RSH-CAM wasn't run in that cell, and its energies at those charges are given the same changes. Any other charge takes the change of the nearest one that was repeated, or of that one's earlier structure where the larger cell chose another.", "As the Fermi level rises through the gap, the defect's charge goes from +5 to +3, then +1, then −1. (+5/+3) lies 1.25 eV above the valence-band top and 3.18 eV below the conduction-band bottom. It takes more than one electron at once, but there the charge +4 lies 0.08 eV higher, so near that a negative U isn't shown. (+3/+1) lies 1.96 eV above the valence-band top and 2.47 eV below the conduction-band bottom. It takes more than one electron at once (negative U), and there the charge +2 lies 0.22 eV higher. (+1/−1) lies 3.82 eV above the valence-band top and 0.61 eV below the conduction-band bottom. It takes more than one electron at once (negative U), and there the charge 0 lies 0.45 eV higher.", "Counting from the valence-band top, the study from r²SCAN's energies, in HSE06's gap of 3.8 eV, has (+5/+3) at 0.86 eV; (+3/+1) at 1.69 eV; (+1/−1) at 3.18 eV. That puts (+5/+3) 2.91 eV, (+3/+1) 2.08 eV and (+1/−1) 0.59 eV below HSE06's conduction-band bottom.", "At a charge of +3, it has 4 O at 1.95 to 1.99 Å, and one Bi atom has moved 1.5 Å away from it. At a charge of +5, it has 4 O at 1.96 to 2.00 Å, and one Bi atom has moved 0.7 Å away from it. At a charge of +1, it has 2 O at 1.98 to 2.06 Å. At a charge of −1, it has 5 O at 2.64 to 2.94 Å, 1 Ta at 2.65 Å and 4 Bi at 2.91 to 3.04 Å, and one O atom has moved 1.7 Å away from it.", "The defect's own relaxation in DD-RSH-CAM gained 0.73 eV at +5, 0.47 eV at +4, 0.45 eV at +3, 0.33 eV at +2, 0.29 eV at +1, 0.16 eV at 0 and 0.15 eV at −1.", "The following capture's numbers are only for information, and aren't settled, since one of its two states isn't counted as stable. At a charge of +3 the defect can capture an electron from the conduction-band bottom, which frees 2.25 eV. Of that relaxation, 0.22 eV is the correction for the cell's size, mostly for the ions' polarisation beyond it. The motion and its forces are only those within the cell. An atom moves by 1.5 Å or more, even to the nearest copy of the final structure. Any error in DD-RSH-CAM's gap passes into these energies. So this capture's relaxation probably includes a step from one well to another, which one pair of parabolas doesn't describe, and no phonon energy, Huang–Rhys factor, barrier or width is given. This capture is at the level (+3/+2), 2.19 eV above the valence-band top and 2.25 eV below the conduction-band bottom. That isn't among the levels above, since the state at a charge of +2 misses being stable by 0.22 eV where it comes nearest. In that state, with one unpaired electron and 41% of the atoms' spin on one Au, it has 4 O at 2.14 to 2.20 Å.", "Where Au has a partly filled d or f shell, its levels are less sure, since its starting structures and spins come from semilocal functionals, and a hybrid too can misplace such a shell. At a charge of +5 the correction for the cell's size is 0.2 eV. It takes the charge as a point, and hasn't been tested here at so high a charge, so what rests on that state is less sure than usual."]}, "run_times": ["HSE06 single point, with a search for lower states, in our DFT code, 2 runs (112 to 113 atoms): 852 to 881 s each on 8 vCPUs (AMD EPYC, Intel Xeon).", "HSE06 relaxation, with a search for lower states, in our DFT code, 9 runs (112 to 113 atoms): 1,200 to 7,208 s each on 8 vCPUs (AMD EPYC, Intel Xeon).", "HSE06 band edges of the host in our DFT code (28 atoms): 61 s on 16 vCPUs (AMD EPYC).", "HSE06 relaxation of the host's own cell in our DFT code (28 atoms): 318 s on 8 vCPUs (AMD EPYC).", "HSE06 band edges of the host in our DFT code (28 atoms): 111 s on 8 vCPUs (AMD EPYC).", "DD-RSH-CAM single point, with a search for lower states, in our DFT code, 2 runs (112 to 113 atoms): 1,713 to 2,823 s each on 8 vCPUs (AMD EPYC).", "DD-RSH-CAM relaxation, with a search for lower states, in our DFT code, 9 runs (112 to 113 atoms): 2,359 to 11,196 s each on 8 vCPUs (AMD EPYC, Intel Xeon).", "DD-RSH-CAM band edges of the host in our DFT code (28 atoms): 129 s on 16 vCPUs (AMD EPYC).", "DD-RSH-CAM relaxation of the host's own cell in our DFT code (28 atoms): 524 s on 8 vCPUs (AMD EPYC).", "DD-RSH-CAM band edges of the host in our DFT code (28 atoms): 783 s on 8 vCPUs (Intel Xeon).", "HSE06 single point of a reference in our DFT code (1 atoms): 15 s on 8 vCPUs (AMD EPYC).", "r²SCAN single point, with a search for lower states, in our DFT code, 5 runs (112 to 113 atoms): 128 to 438 s each on 8 vCPUs (AMD EPYC, Intel Xeon).", "r²SCAN single point of a reference in our DFT code (1 atoms): 7 s on 8 vCPUs (Intel Xeon).", "G₀W₀ of the host in our DFT code (28 atoms): 226 s on 16 vCPUs (AMD EPYC).", "G₀W₀ of a doped supercell in our DFT code, 3 runs (113 atoms): 223 to 300 s each on 16 vCPUs (AMD EPYC, Intel Xeon)."]}